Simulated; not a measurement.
{"formula": "Cr2C", "space_group": "Pnma", "property": "magnetocrystalline anisotropy and orbital moments", "method": {"name": "r²SCAN with spin–orbit coupling, in the projected form, by second variation, summed by tetrahedra, without the spins' canting", "program": "dft", "known_error": "On 20 ferromagnetic metals in our tests, given their measured structures and orders, it had the measured easy direction for 16 and the anisotropy constant within a factor of two for 10, but another order can reverse its sign. r²SCAN has no unique form for spins that can tilt. On 60 random magnets with small cells, in the DFT code but with smearing, older PAW data and coarser k-meshes, the spin–orbit part in its multicollinear form, which we trust less, differed from the projected form's by a median of 21%, and had the other sign for 6."}, "notes": ["The anisotropy is for 0 K, and includes the dipolar energy. We haven't tested the orbital moments against measurements.", "The remaining notes are on the crystal's structure and ground state.", "r²SCAN puts the magnetic metals Cr, Fe and Co too low in energy beside many of their compounds, so one that has been made can seem unstable, most of all where that element is among its competing phases.", "r²SCAN can give a metal moments that are too large, or that the real one lacks, and can choose the wrong order."], "caution": "The crystal's structure or ground state is in some doubt; see the notes after the results.", "structure": {"cell": {"a": 9.694, "b": 2.847, "c": 4.354}, "sites": [["Cr", "4c", 0.0478, 0.25, 0.2493], ["Cr", "4c", 0.2001, 0.25, 0.7725], ["C", "4c", 0.372, 0.25, 0.011]], "relaxed_in": "r²SCAN", "starting_structure": "a calculated one from the Open Quantum Materials Database"}, "values": {"anisotropy_constant_MJ_per_m3": 0.083, "anisotropy_energy_meV_per_magnetic_atom": 0.0078, "easy_axis": "c", "hard_axis": "[0.64 1 0]", "direction_is_clear_of_the_k_point_error": true, "orbital_moments_μB": {"spins along c": {"Cr1": -0.006, "Cr2": -0.003}, "spins along [−0.14 1 0]": {"Cr1": -0.008, "Cr2": -0.002}}}, "ground_state": {"method": "r²SCAN", "program": "dft", "energy_above_hull_meV_per_atom": 51, "magnetic_order": "antiferromagnetic"}, "notes_on_the_results": {"notes": ["In the calculated order, spins are opposed in all of the Cr1–Cr2 pairs at 2.55 Å and in all at 2.71 Å. An element's sites are numbered as they come in the structure. The real crystal's pattern can be another.", "Spin–orbit coupling is added to the collinear state by second variation. In r²SCAN the spin moments within atomic spheres are Cr1 ±1.33, Cr2 ±1.13, C ±0.08 μB.", "The easiest direction is c. Spins along [−0.14 1 0] cost 0.0078 meV per magnetic atom more, and along [0.64 1 0], the hardest, 0.0145. The barrier between the first two is K = 0.083 MJ/m³, to within about 0.005 from the k-points and how they are summed. The order has less symmetry than the crystal, and these directions are for one of its domains.", "In meV per magnetic atom, the energy along [−0.14 1 0] less that along c is made of +0.0037 from spin–orbit coupling in second variation with smearing, +0.0004 from removing the smearing and +0.0038 from the dipolar fields between the atoms (without a sample's shape). Half the change in each element's spin–orbit energy is Cr +0.0043, C −0.0001. That splits what two elements cause together equally between them, and would add up to the first part if second order were exact.", "Orbital moments are means over a site's atoms, projected on orthogonalised (Löwdin) atomic orbitals, in second variation, and positive where parallel to the atom's spin.", "The dipolar part is summed over the spin density of the run without spin–orbit coupling. It leaves out each atom's field on itself, taking an atom to be all the points that lie nearest to it. With touching spheres as the atoms, it would be +0.0035 meV per magnetic atom, in place of +0.0038.", "In its projected form, r²SCAN sees the spin density only along the direction that is being tested, so a tilt of the spins away from that direction has no exchange field. Symmetry lets the spins cant when they lie along some of these directions. The projected form leaves out the energy of that canting, which can exceed the whole anisotropy, and reverse its sign.", "The finest k-mesh has 1,536 points. The directions' energies are summed on it by tetrahedra, which have no smearing but converge more slowly with the k-mesh. The density, the spin and orbital moments and the elements' shares have a Gaussian smearing of 0.1 eV. The PAW data and the cutoff, of 528 eV, are the defaults of the DFT code.", "The remaining notes are on the crystal's structure and ground state.", "Another structure of this formula, one built by analogy with a form of V₂C, in space group Pbcn, lies 46 meV per atom below the crystal.", "In its magnetic order, a distortion strains the crystal by up to 0.8%, which is averaged out in the structure that is given."]}, "run_times": {"this_property": ["r²SCAN single point (24 atoms, 192 k-points, spin-polarised): 49 s on 8 vCPUs (Intel Xeon).", "NumPy and SciPy, dipolar sum over the spin density: 8 s on 8 vCPUs (Intel Xeon).", "r²SCAN single point with force-theorem magnetic anisotropy, continued from the converged state (24 atoms, 192 k-points, 1,536-point k-mesh for the non-self-consistent bands, spin-polarised): 17 min on 8 vCPUs (Intel Xeon).", "Together these used 2.4 vCPU-hours."]}}